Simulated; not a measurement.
{"formula": "Ti4Co3", "space_group": "R-3", "property": "orbital make-up of the electronic states", "method": {"name": "r²SCAN, with Löwdin's projections of the states", "program": "our DFT code", "known_error": "In our tests on 61 crystals, our DFT code and VASP agreed within 0.05 eV on a centre and 1 point on a share nine times in ten, but another choice of orbitals often changes a share by 10 to 60% of itself, and typically moves a centre by 0.1 eV, or by 0.3 for an early metal's d and 0.7 for a metal's p."}, "notes": ["Our DFT code projects the states on free atoms' orbitals, made orthogonal by Löwdin's method, and our own script averages over energy, so counts and shares are approximate.", "A shell's centre is the mean energy of the middle 80% of its filled states, over all its element's atoms, and its marks are the means around their 10% and 90% points. Its count includes its share of the bonds, so a formally empty shell has one too.", "Energies are from the Fermi level, and states are counted down to −12 eV, or −17 for Ti 3d. A shell may have gaps between its marks, so its centre is a mean and needn't be a level. Weight in a distant band can pull a mark far out, and the centre too.", "Densities of states are of both spins, and are converged to about 5%, except beside narrow peaks and in dips. Those at the Fermi level are averaged over about 0.1 eV, so beside a steep edge they take in its tail.", "The rest of the states lies in shells that aren't named, such as most elements' outer s, or in no orbital, as between the atoms. Most metals' empty p shells aren't projected on, so their neighbours' counts and shares take in part of that weight.", "The remaining notes are on the crystal's structure and ground state.", "r²SCAN puts the magnetic metals Cr, Fe and Co too low in energy beside many of their compounds, so one that has been made can seem unstable, most of all where that element is among its competing phases.", "r²SCAN can give a metal moments that are too large, or that the real one lacks, and can choose the wrong order."], "values": {"filled_shells": {"Ti 3d": {"electrons_per_atom": 3.0, "centre_eV": -2.05, "lower_mark_eV": -3.9, "upper_mark_eV": -0.4}, "Co 3d": {"electrons_per_atom": 7.8, "centre_eV": -2.58, "lower_mark_eV": -3.8, "upper_mark_eV": -1.3}}, "states_at_the_fermi_level_per_eV_per_atom": 0.72, "mean_states_per_eV_per_atom_in_ranges_from_the_fermi_level": {"−1.5 to 0 eV": 0.84, "−0.3 to 0 eV": 0.62, "0 to 0.3 eV": 0.71, "0 to 1.5 eV": 1.34}, "shares_at_the_fermi_level_percent": {"Ti 3d": 70, "Co 3d": 15, "the rest": 15}, "states_at_the_fermi_level_per_eV_per_atom_of_its_element": {"Ti 3d": 0.88, "Co 3d": 0.24}}, "structure": {"cell": {"a": 11.321, "c": 5.245}, "sites": [["Ti", "3a", 0, 0, 0], ["Ti", "3b", 0, 0, 0.5], ["Ti", "18f", 0.0491, 0.244, 0.1694], ["Co", "18f", 0.0483, 0.2381, 0.6712]], "relaxed_in": "r²SCAN", "starting_structure": "a calculated one from the Alexandria database"}, "ground_state": {"method": "r²SCAN", "program": "our DFT code", "energy_above_hull_meV_per_atom": 61, "magnetic_order": "ferrimagnetic"}, "notes_on_the_results": {"notes": ["Within 1.5 eV of the Fermi level the density of states, per eV and atom and averaged over about 0.1 eV, is highest (2.25) at +1.20 eV. Within 1.5 eV of the Fermi level it is lowest (0.56) at −0.25 eV."]}, "run_times": {"this_property": ["Our DFT code, r²SCAN single point with density of states (14 atoms, 8×8×8 k-mesh, 14×14×14 k-mesh for the density of states, spin-polarised): 1.8 min on 16 vCPUs (AMD EPYC)."]}}